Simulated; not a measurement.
{"material": "amorphous Mo₅₈Ti₁₆P₁₄Nb₁₂", "nominal_atomic_percent": {"Mo": 58.0, "Nb": 12.0, "P": 14.0, "Ti": 16.0}, "how_its_cells_were_made": "The learned potential PET-MAD-S 1.6 cooled 6 melts of about 100 atoms (starting temperature 2500 to 2600 K) at 28 to 29 K/ps, with its pressure corrected to DFT's, to 45% of their starting temperature, and then to 300 K in a few ps. VASP, in r²SCAN at one k-point, without spin, then relaxed each glass's atoms and volume at 0 K. So fast a quench leaves more disorder than a real glass has, and the composition may really crystallise or unmix.", "cell": "Number 2 of 6. One cell's values scatter about the glass's.", "atoms_in_the_cell": {"Mo": 58, "Nb": 12, "P": 14, "Ti": 16}, "structure": {"method": "A learned potential's quench, relaxed in r²SCAN by VASP.", "cubic_cell_side_angstrom": 11.673, "positions_angstrom": {"Mo": [[7.62, 7.25, 5.75], [8.3, 1.1, 2.08], [1.33, 4.32, 6.13], [0.91, 2.48, 0.79], [11.01, 7.27, 9.91], [1.73, 9.96, 2.15], [2.03, 11.48, 4.77], [3.37, 9.24, 6.44], [11.25, 8.37, 3.56], [6.73, 0.28, 4.54], [4.14, 1.42, 4.05], [10.62, 10.41, 1.96], [9.93, 4.95, 9.17], [5.17, 5.58, 2.82], [8.65, 6.12, 11.12], [6.18, 4.67, 5.41], [0.47, 9.54, 6.21], [4.07, 3.09, 1.63], [9.62, 8.87, 5.74], [3.72, 7.09, 8.22], [4.21, 0.83, 11.12], [7.66, 10.15, 7.27], [0.8, 7.71, 1.32], [7.79, 5.55, 3.57], [2.09, 8.57, 4.16], [8.79, 11.35, 9.4], [6.27, 2.95, 3.35], [3.61, 4.24, 4.56], [2.79, 1.98, 6.2], [5.44, 2.3, 6.05], [10.31, 0.73, 11.4], [10.51, 4.15, 4.64], [1.62, 0.59, 10.28], [5.91, 8.48, 7.99], [5.7, 0.86, 1.79], [2.47, 3.51, 10.79], [3.91, 10.29, 9.14], [11.53, 2.95, 9.99], [10.51, 9.36, 8.2], [8.82, 10.86, 3.81], [2.12, 6.73, 11.01], [11.23, 0.21, 8.56], [8.4, 10.52, 0.7], [6.32, 9.43, 5.2], [9.83, 5.78, 2.07], [2.63, 10.01, 11.35], [6.43, 9.9, 2.35], [6.93, 7.25, 0.98], [6.11, 0.55, 8.96], [8.55, 8.33, 3.11], [4.37, 7.9, 10.6], [9.98, 8.02, 0.75], [1.39, 2.52, 8.19], [3.79, 1.59, 8.66], [2.14, 6.77, 6.23], [8.74, 9.02, 10.23], [4.2, 10.46, 3.7], [8.64, 4.96, 6.52]], "Nb": [[5.24, 3.16, 10.54], [4.83, 11.37, 6.62], [1.54, 2.87, 3.7], [7.38, 1.4, 11.1], [11.15, 6.69, 6.88], [3.99, 8.08, 1.71], [6.08, 10.15, 11.11], [9.25, 2.23, 8.51], [0.02, 1.56, 5.92], [7.02, 4.24, 1.02], [9.72, 3.28, 0.35], [6.83, 3.41, 8.0]], "P": [[3.72, 5.27, 9.79], [10.87, 3.85, 7.15], [11.22, 11.01, 4.46], [6.14, 6.04, 7.38], [7.88, 3.8, 10.3], [6.79, 7.79, 10.27], [0.66, 0.06, 0.85], [3.03, 6.46, 3.63], [6.23, 7.64, 3.44], [11.6, 4.1, 2.23], [7.45, 1.01, 6.96], [8.8, 3.36, 2.82], [4.3, 10.6, 1.25], [9.84, 6.57, 4.61]], "Ti": [[11.39, 9.94, 10.88], [8.45, 2.55, 5.22], [4.56, 5.52, 0.37], [4.71, 7.09, 5.45], [1.52, 8.52, 8.75], [0.64, 5.91, 3.89], [0.01, 5.32, 11.61], [4.03, 4.4, 7.43], [8.45, 7.17, 8.33], [1.23, 5.36, 8.74], [2.28, 5.03, 1.73], [2.73, 0.77, 1.93], [9.65, 11.6, 6.4], [10.83, 1.52, 2.88], [6.16, 5.59, 9.76], [1.94, 11.31, 7.62]]}}, "density": {"method": "The volume that VASP's r²SCAN gave after the learned potential's quench.", "known_error": "Against 31 measured amorphous metals it was 3% high on average, and its root-mean-square error in a change was 9%.", "g_per_cm3": 8.23}, "resistivity": {"method": "Calculated by the Kubo–Greenwood formula, in r²SCAN without spin, by our plane-wave PAW DFT code, at 500 eV on a shifted 3×3×3 mesh. The formula's delta function is broadened to a half-width of 0.1 eV at 1/e of its height. The conductivity is averaged over the axes. The structure is VASP's relaxed one, with no thermal motion, so the temperature enters only by the Fermi function. Spin–orbit coupling, localisation beyond the cell, and a real sample's impurities, voids and surfaces are left out.", "known_error": "It narrowly missed our bar on 93 measured amorphous metals with under 40% of Mn, Fe and Co. It was about 10% low on average, and the root-mean-square error of the logarithm was 26% (32% among films), against 53% for one constant. By a split made afterwards, the 71 that are based on transition metals give 21% against 28%, with 83% of clearly different pairs in the right order, where our bar is 85%. All ten that measure over 300 µΩ cm came out at 0.4 to 0.7 of that. Only one of the 93 held nitrogen, and none was a boride or phosphide of an early transition metal.", "cautions": ["Some of these results are doubtful; see the notes after them."], "at_300_k_microohm_cm": 141.0, "at_other_broadenings_microohm_cm": {"0.05 eV": 146.0, "0.2 eV": 138.0, "0.4 eV": 133.0}, "notes_on_the_results": {"cautions": ["In this cell, the program found no broadening at which the conductivity is level at 300 K.", "Among the checked alloys that were calculated at 100 to 200 µΩ cm, one constant did as well as this method (22%), so a small difference from another such alloy may not be real."]}}, "density_of_states": {"method": "Our sums over the same levels, in r²SCAN without spin, by our plane-wave PAW DFT code, each broadened by exp(−x²/s²) with s = 0.15 eV, and counting both spins.", "known_error": "It wasn't checked against measurements. A measured Sommerfeld coefficient is larger than the bare one, by the electrons' coupling to vibrations and spins.", "at_the_fermi_level_per_ev_and_atom": 0.73}, "run_times": ["r²SCAN ground state and Kubo–Greenwood sums in our DFT code (100 atoms): 261 s on 16 vCPUs (AMD EPYC)."]}